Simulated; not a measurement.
{"formula": "In2S3", "space_group": "R-3c", "property": "point defect", "of": {"defect": "F on S's site"}, "method": {"name": "DD-RSH-CAM supercell at one k-point, with the atoms held where r²SCAN left them after a search in PBEsol, and corrected for its size", "program": "VASP 6.6.1, with our DFT code for the band gap and the permittivities, and pydefect 0.10.1 for the correction", "known_error": "Seventeen donors' levels were 0.19 eV from measured ones on average, but the six deeper than 0.1 eV were 0.4 off and the worst 1.7."}, "notes": ["Charges from +1 to −3 were calculated, in a supercell of 50 atoms whose images lie 9.6 Å apart. There, at one mean-value k-point, away from Γ, VASP relaxed 19 defect structures with PBEsol, and then, with r²SCAN, the best at each charge that the defect held. A relaxation stops, often at its first step in the second functional, once it is predicted to gain under 4 meV more in the first or 8 meV in the second, and that gain is counted. One that runs out of steps may have up to 50 meV left. The size correction (after Kumagai and Oba) uses a static permittivity of 17 to 22 by axis.", "Only the nearest neighbours are listed, so longer bonds may be left out.", "A shallow level's depth isn't the hybrid's own, since the model takes its mass and permittivity from the study in r²SCAN.", "The remaining notes are on the crystal's structure and ground state.", "The measured crystal that matches it was made under high pressure, and may be only metastable at normal pressure.", "A real form can lie above another if it is made at high pressure or temperature. DFT can also misrank two forms, as r²SCAN puts rutile above anatase, and hcp Co above bcc."], "caution": "Some of these results are doubtful; see the notes after them.", "values": {"host_band_gap_eV": 1.57, "stable_charges": [1, 0], "transition_levels": [{"charges": "+1/0", "above_valence_band_eV": 1.57, "below_conduction_band_eV": 0.0, "kind": "shallow donor"}]}, "structure": {"cell": {"a": 6.6, "c": 17.729}, "sites": [["In", "12c", 0, 0, 0.1456], ["S", "18e", 0.2996, 0, 0.25]], "relaxed_in": "r²SCAN", "starting_structure": "a measured one from the Crystallography Open Database"}, "ground_state": {"method": "r²SCAN", "program": "our DFT code", "energy_above_hull_meV_per_atom": 21, "magnetic_order": "none"}, "notes_on_the_results": {"notes": ["VASP then ran DD-RSH-CAM on two of the defect's structures and on the perfect cell, with the atoms held. Those are the states that were stable in r²SCAN or might become so, and the hybrid hasn't tested any other charge. The valence-band top is the perfect cell's highest level, moved by r²SCAN's step from its k-point to the true top, and the gap of 1.6 eV is DD-RSH-CAM's by our DFT code. DD-RSH-CAM's share of exact exchange falls from 100% at short range to 13% at long range, which is the inverse of the crystal's electronic permittivity, and is half way between at 0.4 Å.", "As the Fermi level rises through the gap, the defect's charge goes from +1 to 0. (+1/0) is shallow: no deeper state of its electron was found, and a hydrogen-like model with a calculated band mass of 0.12 free-electron masses binds it by under 0.01 eV. No negative state was found to be stable in the gap.", "Counting from the valence-band top, the study from r²SCAN's energies, in HSE06's gap of 1.4 eV, has (+1/0) shallow, under 0.01 eV from the conduction-band bottom by a hydrogen-like model.", "At a charge of +1, it has 2 In at 2.27 Å, where S had 4 In at 2.57 to 2.71 Å (of which 2 In are now 3.22 to 3.27 Å away), and lies 0.4 Å off the site.", "In DD-RSH-CAM some of the charge is in a band at a charge of 0, so that state is left out.", "These further numbers aren't settled. A state at a charge of 0 isn't counted, since some of the charge is in a band. If it is counted, then by DD-RSH-CAM's own states, at +1 and 0, (+1/0) lies 1.04 eV inside the conduction band. The energy of so spread an electron depends on the cell. At its one k-point, the perfect crystal's lowest empty level lies 1.48 eV above the conduction-band bottom, and the electron gains up to 0.22 eV by exchange with itself.", "The remaining notes are on the crystal's structure and ground state.", "The crystal lies 21 meV per atom above another structure of this formula, a measured one (COD 4000813) in space group I4_1/amd.", "At its size, the gap in r²SCAN is typically 20 to 40% too narrow, by our tests, and can be under half the real one."]}, "run_times": {"this_property": ["Our DFT code, r²SCAN DFPT permittivity and Born charges with their ground state (10 atoms, 100 k-points, 8×8×8 k-mesh for the density and further k-points of its own for the field's response): 31 s on 16 vCPUs (AMD EPYC).", "Our DFT code, RPA@r²SCAN dielectric matrix at one q-point with its ground state (10 atoms, 4 k-points, 930 empty bands, 150 eV screening cutoff): 15 s on 16 vCPUs (AMD EPYC).", "Our DFT code, DD-RSH-CAM single point (10 atoms, 4×4×4 k-mesh): 32 s on 16 vCPUs (AMD EPYC).", "Our DFT code, DD-RSH-CAM's screened stand-in single point with band energies (10 atoms, 4×4×4 k-mesh, bands at 2 k-points): 51 s on 16 vCPUs (AMD EPYC).", "Our DFT code, r²SCAN single point (10 atoms, 50 k-points): 3 s on 4 vCPUs (AMD EPYC 9R45).", "Our DFT code, HSE06 single point with band energies (10 atoms, 4×4×4 k-mesh, bands at 2 k-points): 26 s on 16 vCPUs (AMD EPYC).", "Our DFT code, r²SCAN single point with band energies (10 atoms, 108 k-points, bands at 4 k-points): 4 s on 4 vCPUs (AMD EPYC 9R45).", "Our DFT code, r²SCAN DFPT Γ-point phonons, permittivity and Born charges with their ground state (10 atoms, 100 k-points, 8×8×8 k-mesh for the density and further k-points of its own for the field's response): 2.5 min on 4 vCPUs (Intel Xeon 6975P-C).", "pydefect, finite-size charge corrections, 24 runs: 2 to 3 s each on 4 vCPUs, summing to 53 s.", "Its runs, timed or not, include those on the perfect crystal, and the semilocal search for the defect's structures."]}}